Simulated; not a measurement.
{"formula": "Y4Ga12Ge", "space_group": "Im-3m", "property": "orbital make-up of the electronic states", "method": {"name": "r²SCAN, with Löwdin's projections of the states", "program": "our DFT code", "known_error": "In our tests on 61 crystals, our DFT code and VASP agreed within 0.05 eV on a centre and 1 point on a share nine times in ten, but another choice of orbitals often changes a share by 10 to 60% of itself, and typically moves a centre by 0.1 eV, or by 0.3 for an early metal's d and 0.7 for a metal's p."}, "notes": ["Our DFT code projects the states on free atoms' orbitals, made orthogonal by Löwdin's method, and our own script averages over energy, so counts and shares are approximate.", "A shell's centre is the mean energy of the middle 80% of its filled states, over all its element's atoms, and its marks are the means around their 10% and 90% points. Its count includes its share of the bonds, so a formally empty shell has one too.", "Energies are from the Fermi level, and states are counted down to −17 eV. A shell may have gaps between its marks, so its centre is a mean and needn't be a level. Weight in a distant band can pull a mark far out, and the centre too.", "Densities of states are of both spins, and are converged to about 5%, except beside narrow peaks and in dips. Those at the Fermi level are averaged over about 0.1 eV, so beside a steep edge they take in its tail.", "The rest of the states lies in shells that aren't named, such as most elements' outer s, or in no orbital, as between the atoms. Most metals' empty p shells aren't projected on, so their neighbours' counts and shares take in part of that weight.", "The d shell of Y is wide enough to take in part of the neighbours' states, so its weight in the filled states and at the Fermi level can be too high."], "structure": {"cell": {"a": 8.709}, "sites": [["Y", "8c", 0.25, 0.25, 0.25], ["Ga", "12d", 0.25, 0, 0.5], ["Ga", "12e", 0.3124, 0, 0], ["Ge", "2a", 0, 0, 0]], "relaxed_in": "r²SCAN", "starting_structure": "a calculated one from the Alexandria database"}, "values": {"filled_shells": {"Y 4d": {"electrons_per_atom": 2.2, "centre_eV": -2.64, "lower_mark_eV": -7.1, "upper_mark_eV": -0.4}, "Ga 4s": {"electrons_per_atom": 1.1, "centre_eV": -6.21, "lower_mark_eV": -10.1, "upper_mark_eV": -1.5}, "Ga 4p": {"electrons_per_atom": 2.0, "centre_eV": -3.6, "lower_mark_eV": -8.7, "upper_mark_eV": -0.8}, "Ge 4s": {"electrons_per_atom": 1.5, "centre_eV": -7.86, "lower_mark_eV": -10.7, "upper_mark_eV": -1.1}, "Ge 4p": {"electrons_per_atom": 2.5, "centre_eV": -3.99, "lower_mark_eV": -7.2, "upper_mark_eV": -1.4}}, "states_at_the_fermi_level_per_eV_per_atom": 0.57, "mean_states_per_eV_per_atom_in_ranges_from_the_fermi_level": {"−1.5 to 0 eV": 0.39, "−0.3 to 0 eV": 0.49, "0 to 0.3 eV": 0.43, "0 to 1.5 eV": 0.38}, "shares_at_the_fermi_level_percent": {"Ga 4p": 44, "Y 4d": 36, "Ga 4s": 12, "Ge 4s": 3, "Ge 4p": 1, "the rest": 3}, "states_at_the_fermi_level_per_eV_per_atom_of_its_element": {"Y 4d": 0.87, "Ga 4s": 0.093, "Ga 4p": 0.36, "Ge 4s": 0.31, "Ge 4p": 0.1}}, "ground_state": {"method": "r²SCAN", "program": "our DFT code", "energy_above_hull_meV_per_atom": 80, "magnetic_order": "none"}, "notes_on_the_results": {"notes": ["Within 1.5 eV of the Fermi level the density of states, per eV and atom and averaged over about 0.1 eV, is highest (0.63) at −0.05 eV. It stays above half of that from −0.23 to +0.38 eV. Within 1.5 eV of the Fermi level it is lowest (0.22) at +0.60 eV."]}, "run_times": {"this_property": ["Our DFT code, r²SCAN single point with density of states (17 atoms, 6×6×6 k-mesh, 11×11×11 k-mesh for the density of states): 22 s on 16 vCPUs (AMD EPYC)."]}}